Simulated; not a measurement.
{"formula": "Cs2Co2Cl7", "space_group": "C2/m", "property": "magnetic ground state among collinear orders", "method": {"name": "r²SCAN+U+rVV10 (U = 2.3 eV on Co)", "program": "dft", "known_error": "On oxides and halides with a U in our tests, it told rightly whether a magnet has a net moment or is an antiferromagnet in 158 of 184, missed measured ordered moments by 0.3 μB on average, and gave an order to 10 of 11 that really have none. Its competing phases and elements may have used any of our builds. Put on one zero, their energies agreed within 0.13 meV per atom in nine of ten, but about one magnetic run in fifty ended in another state."}, "notes": ["The moments are spins alone, and a site's is that within a sphere whose radius is about 0.4 of its atom's shortest bond.", "A label such as Cl2 counts that element's sites, in the structure's order."], "caution": "Some of these results are doubtful; see the notes after them.", "values": {"magnetic_order": "antiferromagnetic", "kind_of_order_is_decided_in_this_method": true, "net_moment_μB_per_formula_unit": 0.0, "site_moments_μB": {"Co": [2.67, -2.67], "Cl2": [0.1, -0.1], "Cl3": [0.14, -0.14]}, "list_of_orders": [{"order": "the ground state's order (spins opposed in all of the Co–Co pairs at 4.66 Å, all at 4.72 Å, none at 5.50 Å and all at 6.57 Å)", "energy_meV_per_magnetic_atom": -27}, {"order": "spins opposed in none of the Co–Co pairs at 4.66 Å, all at 4.72 Å, half at 5.50 Å and all at 6.57 Å", "energy_meV_per_magnetic_atom": -17.2}, {"order": "spins opposed in all of the Co–Co pairs at 4.66 Å, all at 4.72 Å, none at 5.50 Å and none at 6.57 Å", "energy_meV_per_magnetic_atom": -17.0}, {"order": "spins opposed in none of the Co–Co pairs at 4.66 Å, all at 4.72 Å, half at 5.50 Å and none at 6.57 Å", "energy_meV_per_magnetic_atom": -13.5}, {"order": "parallel spins", "energy_meV_per_magnetic_atom": 0}]}, "structure": {"cell": {"a": 9.361, "b": 10.999, "c": 6.569, "beta": 97.75}, "sites": [["Cs", "4g", 0, 0.2098, 0], ["Co", "4i", 0.2532, 0, 0.5163], ["Cl", "2c", 0, 0, 0.5], ["Cl", "4i", 0.3192, 0, 0.8511], ["Cl", "8j", 0.3147, 0.1594, 0.3435]], "relaxed_in": "r²SCAN+U+rVV10 (U = 2.3 eV on Co)", "starting_structure": "a calculated one from the Alexandria database"}, "ground_state": {"method": "r²SCAN+U+rVV10", "program": "dft", "energy_above_hull_meV_per_atom": 135}, "notes_on_the_results": {"notes": ["By their coarse meshes of k-points, the list's energies can be several meV off.", "The crystal's relaxation moved far from the starting structure.", "Spins are opposed in all of the Co–Co pairs at 4.66 Å and in all at 4.72 Å. The pairs that Cl bridges at over 140° are Co–Cl–Co at 4.72 Å (180°), all opposed.", "This is the lowest state found from 18 collinear starts. The list's distances and energies, per Co, are from rougher runs with fewer k-points, on the structure relaxed from parallel spins. With the full k-points, and relaxed only where that promised a gain, this state lies 27 meV per Co below parallel spins. Relaxing this order promised next to no gain, so its structure is the one to which the parallel start relaxed. The list leaves out further states, from −5.0 up.", "The electrons with a U may settle in several states, and this is the lowest that a search found in this cell.", "The crystal comes out as a metal with its U, which suits insulators: a U favours moments, and an order of charges or orbitals that would open a gap can be missed."]}}